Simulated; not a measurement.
{"formula": "Pd2Pt3Au", "space_group": "C2/m", "property": "relaxed structure and formation energy", "method": {"name": "r²SCAN", "program": "our DFT code", "known_error": "On alloys and other crystals with few anions or none in our tests, it missed measured formation enthalpies by 0.05 eV per atom and volumes by 1.5% on average. Its competing phases and elements may have used any of our builds. Put on one zero, their energies agreed within 0.13 meV per atom in nine of ten, but about one magnetic run in fifty ended in another state."}, "notes": ["A learned potential took the relaxation's first steps, and DFT finished it. No distortion of lower symmetry was looked for, except any that an order of spins or orbitals brings, so the crystal may be unstable against one.", "The values with spin–orbit coupling rest on a further run, with no atom moved. All the others leave it out. In our tests on six compounds, our DFT code and VASP differed by 0.01 eV per atom on average in the coupling's effect on the formation energy.", "The hull is built from a list of measured and predicted phases of these elements, in the same method. Most of those were relaxed by a learned potential and then loosely by DFT, which in a few left the potential's cell as it was.", "In our tests the cohesive energies of 22 transition metals missed by 0.4 eV per atom on average, and a compound carries its elements' errors in proportion.", "The states at the Fermi level are averaged over about 0.1 eV.", "A label such as Pd1 counts that element's sites, in the structure's order.", "The formation energy is relative to fcc Pd (ferromagnetic in r²SCAN, unlike the real metal; the moments lower that metal by about 10 meV per Pd atom), fcc Pt and fcc Au.", "Our list of phases has no other structure of this formula, so none was compared."], "structure": {"cell": {"a": 11.888, "b": 3.949, "c": 8.855, "beta": 116.53}, "sites": [["Pd", "4i", 0.041, 0, 0.3699], ["Pd", "4i", 0.2926, 0, 0.628], ["Pt", "4i", 0.124, 0, 0.1229], ["Pt", "4i", 0.2089, 0, 0.8767], ["Pt", "4i", 0.4577, 0, 0.123], ["Au", "4i", 0.3745, 0, 0.3783]], "relaxed_in": "r²SCAN", "before_relaxation": {"source": "a calculated one from the Alexandria database", "space_group": "C2/m", "cell": {"a": 11.972, "b": 3.987, "c": 8.935, "beta": 116.42}, "sites": [["Pd", "4i", 0.0411, 0, 0.3699], ["Pd", "4i", 0.293, 0, 0.6285], ["Pt", "4i", 0.1237, 0, 0.1228], ["Pt", "4i", 0.2092, 0, 0.8774], ["Pt", "4i", 0.4577, 0, 0.1227], ["Au", "4i", 0.3743, 0, 0.3775]]}}, "values": {"formation_energy_eV_per_atom": -0.013, "energy_above_hull_meV_per_atom": 44, "cohesive_energy_eV_per_atom": 4.79, "band_gap_eV": 0.0, "states_at_fermi_level_per_eV_per_atom": 1.53, "unenhanced_sommerfeld_coefficient_mJ_per_K2_per_mol_of_atoms": 3.6, "density_g_per_cm3": 17.77, "volume_Å3_per_atom": 15.5, "magnetic_order": "none", "formation_energy_with_spin_orbit_eV_per_atom": -0.025, "band_gap_with_spin_orbit_eV": 0.0, "states_at_fermi_level_with_spin_orbit_per_eV_per_atom": 1.41, "dimensions_of_bonding": 3, "is_polar": false, "nearest_neighbours_Å": {"Pd–Pt": 2.77, "Pt–Pt": 2.77, "Pd–Au": 2.78}, "neighbours": {"Pd1": "4 Pt (1 at 2.77, 2 at 2.78 and 1 at 2.79 Å), 4 Pd (2 at 2.79, 1 at 2.84 and 1 at 2.87 Å) and 4 Au (2 at 2.81 and 2 at 2.82 Å) [cuboctahedron]", "Pd2": "3 Au (2 at 2.78 and 1 at 2.79 Å), 5 Pd (2 at 2.79, 2 at 2.83 and 1 at 2.84 Å) and 4 Pt (3 at 2.79 and 1 at 2.80 Å) [cuboctahedron]", "Pt1": "3 Pd (1 at 2.77 and 2 at 2.79 Å), 8 Pt at 2.77 to 2.80 Å and 1 Au at 2.82 Å [cuboctahedron]", "Pt2": "8 Pt (4 at 2.78 and 4 at 2.80 Å), 2 Pd at 2.79 Å and 2 Au at 2.82 Å [cuboctahedron]", "Pt3": "8 Pt at 2.77 to 2.80 Å, 3 Pd (2 at 2.78 and 1 at 2.80 Å) and 1 Au at 2.84 Å [cuboctahedron]", "Au": "7 Pd at 2.78 to 2.82 Å, 1 Au at 2.79 Å and 4 Pt (3 at 2.82 and 1 at 2.84 Å) [cuboctahedron]"}, "lowest_mixture_of_other_formulas": [{"formula": "PdPt3", "space_group": "Cmmm", "share_of_atoms": 0.667, "formation_energy_eV_per_atom": -0.03, "structure_is_from": "Alexandria"}, {"formula": "PdAu", "space_group": "I4_1/amd", "share_of_atoms": 0.333, "formation_energy_eV_per_atom": -0.111, "structure_is_from": "our own calculations"}], "energy_above_that_mixture_meV_per_atom": 44}, "notes_on_the_results": {"notes": ["No lower state came from starting with parallel or opposed spins."]}, "run_times": {"relaxation_and_ground_state": ["The learned potential PET-MAD, first guess at the structure, which DFT may not use (12 atoms): 12 s on 4 vCPUs (AMD EPYC).", "Our DFT code, r²SCAN single point, 2 runs (12 atoms): 27 s (200 k-points, light settings) and 75 s (54 k-points, spin-polarised) on 4 vCPUs (Intel Xeon).", "Our DFT code, r²SCAN single point, 19 runs (12 atoms): from 9 s to 45 s (both of those: 200 k-points, spin-polarised, light settings) on 16 vCPUs, summing to 7.5 min.", "Our DFT code, r²SCAN relaxation, 2 runs (12 atoms): 23 s (240 k-points, 5 steps) and 25 s (525 k-points, 4 steps) on 16 vCPUs (Intel Xeon).", "Our DFT code, r²SCAN single point with band energies (12 atoms, 240 k-points, bands at 314 k-points): 15 s on 16 vCPUs (AMD EPYC).", "Our DFT code, r²SCAN single point with density of states (12 atoms, 108 k-points, 864-point k-mesh for the density of states): 21 s on 16 vCPUs (Intel Xeon).", "Our DFT code, r²SCAN+SOC single point with density of states (12 atoms, 108 k-points, 864-point k-mesh for the density of states): 96 s on 16 vCPUs (Intel Xeon).", "Together these used 2.9 vCPU-hours."]}}